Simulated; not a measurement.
{"formula": "PbSiH2F8", "space_group": "C2/m", "property": "electric field gradients and quadrupole couplings", "method": {"name": "r²SCAN+rVV10", "program": "dft", "known_error": "In our tests on 74 crystals, 83 quadrupole couplings of various elements lay typically 10% from the measured ones, and within 25% four times in five, though small ones can be far off."}, "notes": ["The gradients are for atoms at rest. Vzz is the tensor's principal value of largest size. A coupling is the size of eQVzz/h, for the isotope's tabulated quadrupole moment Q (Stone, IAEA, INDC(NDS)-0833, 2021). A site's number counts its element's sites in the structure's order.", "Spin–orbit coupling is left out, which can move the gradients at and beside Pb. In our tests it moved some heavy elements' by next to nothing, and Bi's in Bi₂Se₃ by over half.", "We haven't compared a gradient at Pb with measurement, so the known error doesn't cover it.", "Our tests had no ²H.", "The remaining notes are on the crystal's structure and ground state.", "Without spin–orbit coupling, the gap in r²SCAN+rVV10 of a halide of Tl or Pb is typically about 10% too narrow.", "With spin–orbit coupling a gap in r²SCAN+rVV10 is usually too narrow, so it needn't be nearer the real one than the gap without."], "values": {"sites": {"Pb": {"Vzz_1e21_V_per_m2": -29.2, "asymmetry": 0.63}, "Si": {"Vzz_1e21_V_per_m2": -0.63, "asymmetry": 0.15}, "H": {"Vzz_1e21_V_per_m2": 1.81, "asymmetry": 0.02, "Vzz_axis": "towards a neighbouring F", "isotope": "2H", "quadrupole_coupling_size_MHz": 0.125, "highest_NQR_line_MHz": 0.095}, "F1": {"Vzz_1e21_V_per_m2": 11.6, "asymmetry": 0.7}, "F2": {"Vzz_1e21_V_per_m2": 15.2, "asymmetry": 0.03}, "F3": {"Vzz_1e21_V_per_m2": 11.2, "asymmetry": 0.24}}}, "structure": {"cell": {"a": 8.26, "b": 5.081, "c": 6.791, "beta": 103.78}, "sites": [["Pb", "2a", 0, 0, 0], ["Si", "2c", 0, 0, 0.5], ["H", "4i", 0.2825, 0, 0.7613], ["F", "4i", 0.2116, 0, 0.5589], ["F", "4i", 0.315, 0, 0.9147], ["F", "8j", -0.0034, 0.2315, 0.3203]], "relaxed_in": "r²SCAN+rVV10", "starting_structure": "a calculated one from the Alexandria database"}, "ground_state": {"method": "r²SCAN+rVV10", "program": "dft", "energy_above_hull_meV_per_atom": 71, "magnetic_order": "none"}, "run_times": {"this_property": ["r²SCAN+rVV10 single point with electric field gradients (12 atoms, 288 k-points): 7 s on 16 vCPUs (Intel Xeon)."]}}